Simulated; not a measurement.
{"formula": "Ba4In3", "space_group": "R-3m", "property": "relaxed structure and formation energy", "method": {"name": "r²SCAN", "program": "dft", "known_error": "On alloys and other crystals with few anions or none in our tests, it missed measured formation enthalpies by 0.05 eV per atom and volumes by 1.5% on average. Its competing phases and elements may have used any of our builds. Put on one zero, their energies agreed within 0.13 meV per atom in nine of ten, but about one magnetic run in fifty ended in another state."}, "notes": ["A learned potential took the relaxation's first steps, and DFT finished it. No distortion of lower symmetry was looked for, except any that an order of spins or orbitals brings, so the crystal may be unstable against one.", "The hull is built from a list of measured and predicted phases of these elements, in the same method. Most of those were relaxed by a learned potential and then loosely by DFT, which in a few left the potential's cell as it was.", "The states at the Fermi level are averaged over about 0.1 eV.", "A label such as Ba1 counts that element's sites, in the structure's order.", "The formation energy is relative to bcc Ba and tetragonal In."], "caution": "Some of these results are doubtful; see the notes after them.", "structure": {"cell": {"a": 6.025, "c": 29.436}, "sites": [["Ba", "6c", 0, 0, 0.1244], ["Ba", "6c", 0, 0, 0.3761], ["In", "3a", 0, 0, 0], ["In", "6c", 0, 0, 0.2524]], "relaxed_in": "r²SCAN", "before_relaxation": {"source": "a calculated one from the Alexandria database", "space_group": "R-3m", "cell": {"a": 6.041, "c": 29.363}, "sites": [["Ba", "6c", 0, 0, 0.1244], ["Ba", "6c", 0, 0, 0.3763], ["In", "3a", 0, 0, 0], ["In", "6c", 0, 0, 0.2525]]}}, "values": {"formation_energy_eV_per_atom": -0.459, "energy_above_hull_meV_per_atom": 60, "cohesive_energy_eV_per_atom": 2.65, "band_gap_eV": 0.0, "states_at_fermi_level_per_eV_per_atom": 0.5, "unenhanced_sommerfeld_coefficient_mJ_per_K2_per_mol_of_atoms": 1.17, "density_g_per_cm3": 4.81, "volume_Å3_per_atom": 44.07, "magnetic_order": "ferrimagnetic", "kind_of_order_is_decided_in_this_method": true, "net_moment_μB_per_formula_unit": 0.99, "dimensions_of_bonding": 3, "is_polar": false, "nearest_neighbours_Å": {"Ba–In": 3.64}, "neighbours": {"Ba1": "5 In (1 at 3.66, 3 at 3.71 and 1 at 3.77 Å) and 6 Ba (3 at 4.23 and 3 at 4.28 Å)", "Ba2": "7 In (1 at 3.64, 3 at 3.66 and 3 at 3.70 Å) and 6 Ba (3 at 4.23 and 3 at 4.30 Å)", "In1": "8 Ba (2 at 3.66 and 6 at 3.70 Å)", "In2": "8 Ba at 3.64 to 3.77 Å"}, "lowest_mixture_of_other_formulas": [{"formula": "BaIn", "space_group": "Cmcm", "share_of_atoms": 0.672, "formation_energy_eV_per_atom": -0.579, "structure_is_from": "the Materials Project"}, {"formula": "Ba28In11", "space_group": "Imm2", "share_of_atoms": 0.328, "formation_energy_eV_per_atom": -0.395, "structure_is_by_analogy": true}], "energy_above_that_mixture_meV_per_atom": 60}, "notes_on_the_results": {"notes": ["Another structure of this formula, one from Alexandria in space group R-3, lies 6 meV per atom above the crystal.", "Only some starts reach its moments, and DFT often gives such a metal moments that the real one lacks, so this one's may not be real."]}, "run_times": {"relaxation_and_ground_state": ["The learned potential PET-MAD, first guess at the structure, which DFT may not use (7 atoms): 13 s on 4 vCPUs (AMD EPYC).", "r²SCAN single point, 10 runs: from 9 s (7 atoms, 108 k-points, light settings) to 30 s (7 atoms, 108 k-points, spin-polarised, light settings) on 4 vCPUs (AMD EPYC), summing to 3.0 min.", "r²SCAN single point, 4 runs (14 atoms, spin-polarised, light settings): from 9 s (54 k-points) to 16 s (64 k-points) on 16 vCPUs (AMD EPYC), summing to 54 s.", "r²SCAN relaxation, 5 runs (7 atoms): from 9 s (196 k-points, 5 steps) to 17 s (256 k-points, spin-polarised, 4 steps) on 16 vCPUs (AMD EPYC), summing to 55 s.", "r²SCAN single point with band energies, 3 runs (7 atoms, 256 k-points, spin-polarised): from 13 s (bands at 16 k-points) to 20 s (bands at 98 k-points) on 16 vCPUs (AMD EPYC), summing to 49 s.", "Together these used 55 vCPU-minutes."]}}